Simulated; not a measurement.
{"formula": "BiScO4", "space_group": "Cmmm", "property": "point defect", "of": {"defect": "N on O's site", "site": ["O", "4j", 0, 0.1952, 0.5]}, "method": {"name": "HSE06 supercell at one k-point, with the atoms held where r²SCAN left them after a search in PBEsol, and corrected for its size", "program": "VASP 6.6.1, with our DFT code for the band gap and the permittivities, and pydefect 0.10.1 for the correction", "known_error": "Only two deep acceptors' levels were checked, which were 0.06 and 0.13 eV deeper than measured."}, "notes": ["Charges from +1 to −1 were calculated, in a supercell of 72 atoms whose images lie 9.7 Å apart. There, at one mean-value k-point, away from Γ, VASP relaxed nine defect structures with PBEsol, and then, with r²SCAN, the best at each charge that the defect held. A relaxation stops, often at its first step in the second functional, once it is predicted to gain under 4 meV more in the first or 8 meV in the second, and that gain is counted. One that runs out of steps may have up to 50 meV left. The size correction (after Kumagai and Oba) uses a static permittivity of 16.5 to 17.6 by axis. Of two sites it is on the one that is lowest at a charge of −1, by 0.58 eV in PBEsol. Its other charges were started only there, and on another site its levels may differ."], "caution": "Some of these results are doubtful; see the notes after them.", "values": {"host_band_gap_eV": 1.75, "stable_charges": [0], "further_charges_may_be_stable": true, "transition_levels": []}, "structure": {"cell": {"a": 6.735, "b": 6.992, "c": 3.282}, "sites": [["Bi", "2a", 0, 0, 0], ["Sc", "2c", 0.5, 0, 0.5], ["O", "4g", 0.3059, 0, 0], ["O", "4j", 0, 0.1952, 0.5]], "relaxed_in": "r²SCAN", "starting_structure": "a calculated one from the Alexandria database"}, "ground_state": {"method": "r²SCAN", "program": "our DFT code", "energy_above_hull_meV_per_atom": 22, "magnetic_order": "none"}, "notes_on_the_results": {"notes": ["VASP then ran HSE06 on three of the defect's structures and on the perfect cell, with the atoms held. Those are the states that were stable in r²SCAN or might become so, and the hybrid hasn't tested any other charge. The valence-band top is the perfect cell's highest level, moved by r²SCAN's step from its k-point to the true top, and the gap of 1.7 eV is HSE06's by our DFT code. These values leave out spin–orbit coupling, which widens the ground state's gap by 0.04 eV.", "The defect is neutral at every Fermi level, with no level found in the gap. No positive state was found to be stable in the gap. No negative state was found to be stable in the gap (though the crossing (0/−1) lies only 0.34 eV inside the conduction band).", "Counting from the valence-band top, the study from r²SCAN's energies, in the same gap, has (+1/0) at 0.07 eV.", "At a charge of 0, with one unpaired electron and 81% of the atoms' spin on one N, it has 2 Bi at 2.20 Å and 1 Sc at 2.22 Å, where O had 2 Bi at 2.13 Å and 1 Sc at 2.13 Å.", "In our runs such a defect very seldom keeps an odd electron at every Fermi level, so another stable charge and its level may well have been missed. Only the nearest neighbours are listed, so longer bonds may be left out.", "The remaining notes are on the crystal's structure and ground state.", "At its size, the gap in r²SCAN is typically 20 to 40% too narrow, by our tests, and can be under half the real one."]}, "run_times": {"this_property": ["Our DFT code, r²SCAN single point (6 atoms, 128 k-points): 5 s on 4 vCPUs (AMD EPYC).", "Our DFT code, HSE06 single point with band energies (6 atoms, 216 k-points, bands at 1 k-point): 31 s on 16 vCPUs (AMD EPYC).", "Our DFT code, r²SCAN single point with band energies (6 atoms, 216 k-points, bands at 4 k-points): 6 s on 4 vCPUs (AMD EPYC).", "Our DFT code, r²SCAN DFPT Γ-point phonons, permittivity and Born charges with their ground state (6 atoms, 512 k-points, further k-points of its own for the field's response): 42 s on 16 vCPUs (AMD EPYC).", "pydefect, finite-size charge corrections, 11 runs: 2 to 3 s each on 4 vCPUs (AMD EPYC), summing to 24 s.", "Its runs, timed or not, include those on the perfect crystal, and the semilocal search for the defect's structures."]}}